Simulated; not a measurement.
{"formula": "BiAs3", "space_group": "Pmm2", "property": "optical response and colour of a metal", "method": {"name": "r²SCAN+rVV10", "program": "dft", "known_error": "In our tests on 21 metals, its reflectance near 633 nm missed the measured one by 4 percentage points in the median, but by 19 to 28 in copper, TiN and AuAl₂, and in an earlier test by 38 in VN."}, "notes": ["The spectrum is that of independent particles, without local fields or spin–orbit coupling. The free electrons' damping isn't calculated, but taken as 0.1 eV. The transitions between bands are smeared by 0.1 eV, and their lifetimes, which would smooth peaks and dips, are left out.", "A reflectance is a flat surface's at normal incidence, and the colour is that of its mirror reflection in daylight. They and ε are means over polarisations. The film is free-standing and has that mean ε, and the sunlight is AM1.5G. The sphere is far smaller than the wavelength, and a value for a range is a mean over photon energy.", "The lowest plasmon is taken as the first energy at which ε₁ rises through zero with an ε₂ under 2, or under 5 if that zero is sharp. The strongest peak of energy loss can lie far higher. Over 8 eV ε₁ often grazes zero, so the plasmon can be many eV wide, and another zero could have counted. Its energy hasn't been tested against measurement."], "caution": "The crystal's structure or ground state is in some doubt; see the notes after the results.", "structure": {"cell": {"a": 3.883, "b": 5.741, "c": 4.525}, "sites": [["Bi", "1a", 0, 0, 0], ["As", "1b", 0, 0.5, 0.1395], ["As", "1c", 0.5, 0, 0.5769], ["As", "1d", 0.5, 0.5, 0.4944]], "relaxed_in": "r²SCAN+rVV10", "starting_structure": "a calculated one from the Alexandria database"}, "values": {"unscreened_plasma_energy_of_free_electrons_eV": 1.94, "least_unscreened_plasma_energy_over_polarisations_eV": 1.31, "polarisation_of_plasmon_and_onset": "along b", "lowest_plasmon_eV": 17.53, "interband_onset_eV": null, "reflectance_percent": {"450 nm": 68, "550 nm": 65, "633 nm": 64, "650 nm": 64}, "permittivity_at_633_nm": {"ε1": 3.5, "ε2": 30}, "interband_ε2": {"0.5 eV": 79, "0.75 eV": 63, "1 eV": 49, "1.25 eV": 44, "1.5 eV": 35, "2 eV": 29, "3 eV": 20, "5 eV": 7.5}, "colour_CIELAB": {"L*": 84, "a*": 0, "b*": -3, "C*": 3}, "sunlight_absorbed_by_an_opaque_piece_percent": 37, "daylight_through_a_10_nm_film_percent": 14, "width_of_hyperbolic_range_eV": 0.22, "absorption_of_a_small_sphere_in_water_um2_per_um3": {"400 to 700 nm": 7.4, "700 to 1350 nm": 2.2}, "mean_interband_ε2_from_800_to_2500_nm": 53}, "ground_state": {"method": "r²SCAN+rVV10", "program": "dft", "energy_above_hull_meV_per_atom": 78, "magnetic_order": "none"}, "notes_on_the_results": {"notes": ["The free electrons' plasma energy is 1.94 eV (1.3 along a, 2.7 along b and 1.6 along c). The plasmon is given for light polarised along b, where the crystal conducts best. That polarisation's ε₁ first rises through zero at 0.12 eV, but with an ε₂ of 368 that is too damped to count as a plasmon. The lowest zero that is sharp, or has little loss, is the plasmon at 17.53 eV.", "For light polarised along b, the ε₂ of the transitions between bands is already over 1 at 0.3 eV, the lowest energy that is looked at, so no onset is given. A clear window, in which it stays under 1 just above the plasmon, is looked for only where the plasmon lies under 5 eV.", "At 633 nm, by axis, ε is 19 + 37i along a, −30 + 27i along b and 21 + 25i along c. Depending on the polarisation, it reflects 59% along a, 80% along b and 53% along c, a contrast of 27 points.", "The absorption of a small sphere of it in water has no strong, clear peak between 0.5 and 5 eV, but rises to 94 μm² per μm³ by 5 eV. The sphere's plasmon needs ε₁ near −3.5 and a small ε₂.", "From 1.62 eV to 1.84 eV the crystal is hyperbolic: ε₁ is negative for one polarisation and positive for another, and in both larger in size than ε₂. The loss matters least at 1.76 eV, where ε is 28 + 30i along a, −38 + 34i along b and 23 + 21i along c. Its lower end is set by the negative ε₁, and just beyond it ε is −46 + 47i along b. Its upper end is set by the positive ε₁, and just beyond it ε is 23 + 23i along c.", "The remaining notes are on the crystal's structure and ground state.", "Another structure of this formula, one from Alexandria in space group R-3m, lies 50 meV per atom below the crystal."]}, "run_times": {"this_property": ["r²SCAN+rVV10 single point with independent-particle optics (4 atoms, 560 k-points, 280-point k-mesh for the optics, 60 bands, k·p interpolation between the k-points): 57 s on 4 vCPUs (Intel Xeon)."]}}